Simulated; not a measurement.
{"formula": "Sr2V0.25Mn0.75O4", "space_group": "I4/mmm", "property": "random alloy", "of": {"alloy": "Sr2V1-xMnxO4", "x": 0.75}, "method": {"name": "r²SCAN+U (U = 1.7 eV on Mn and 1 eV on V) on a special quasirandom cell of 112 atoms, at 0 K and without the entropy of mixing; the gap is HSE06's without spin–orbit coupling, from that cell's highest filled level to its lowest empty one", "program": "The DFT code, and icet 4.0 for the arrangement", "known_error": "In our tests on 44 magnetic insulators of 3d metals, HSE06 missed the measured gap, mostly an edge of absorption, by 0.7 eV on average, and was usually too wide."}, "notes": ["Those differ slightly, which adds to the error of any difference between the runs, and can by itself fail a check.", "The gap is that of one small arrangement, whose outermost levels may lie on a few atoms, so it can differ in a larger cell.", "In our tests two codes' mixing energies differed by up to 1.3 meV per atom, which here would be 0.05 eV in the interaction parameter.", "HSE06 can hold up the moments of an open d shell, and open a false gap in a compound that is really a metal, or make a real gap far too wide.", "r²SCAN+U can choose the wrong magnetic order for an end member, or give one to a crystal that really has none.", "The cell holds only 4 V atoms, so it is a rough stand-in for a random alloy.", "The distances are means over each shared site's 6 nearest atoms.", "The formation energy is relative to fcc Sr (ferromagnetic in r²SCAN, unlike the real metal; the moments lower that metal by about 8 meV per Sr atom), Mn's fitted energy, V's fitted energy and O₂'s fitted energy."], "caution": "Some of these results are doubtful; see the notes after them.", "structure": {"cell": {"a": 3.843, "c": 12.419}, "sites": [["Sr", "4e", 0, 0, 0.3562], [{"V": 0.25, "Mn": 0.75}, "2a", 0, 0, 0], ["O", "4c", 0, 0.5, 0], ["O", "4e", 0, 0, 0.1557]], "relaxed_in": "r²SCAN+U", "starting_structure": "one between the relaxed Sr2VO4 and Sr2MnO4, both begun in the structure of Sr2VO4, which is a measured one from the Crystallography Open Database"}, "values": {"band_gap_eV": 1.63, "mixing_energy_meV_per_atom": -5.5, "interaction_parameter_eV_per_shared_site": -0.206, "formation_energy_eV_per_atom": -2.813, "net_spin_moment_μB_per_atom": null, "mean_sizes_of_spin_moments_in_atomic_spheres_μB": {"Mn": 2.73}, "density_g_per_cm3": 5.31, "volume_Å3_per_atom": 13.1, "volume_above_vegards_law_percent": 1.2, "mean_nearest_neighbour_distances_Å": {"V–O": 1.89, "Mn–O": 1.94}}, "ground_state": {"method": "r²SCAN+U", "program": "dft", "energy_above_hull_meV_per_atom": 20}, "notes_on_the_results": {"notes": ["Among measured and predicted phases the hull is of Sr2MnO4 (I4/mmm), Sr6Mn3O11 (Immm), Sr3V2O8 (R-3m) and SrO (Fm-3m), and lies 26 meV per atom below the end members in this structure, from which the mixing energy is taken.", "The cell's spins were started in the antiferromagnetic order that was found for Sr2MnO4, with its ions' orbitals filled as in the end members. No other start was tried, so a lower state may exist, and a real alloy's spins may be disordered. The mixing energy is taken from each end member's own lowest state, which for Sr2VO4 is antiferromagnetic.", "A U can give moments to a compound with one d electron that really has none, as it does the metal SrVO₃, and VO₂, whose ions really pair. An end member here has similarly small moments, so the alloy's values may share that doubt.", "The structure is the supercell's average, in Sr2VO4's symmetry, and the atoms lie up to 0.13 Å from its sites. A learned potential took the relaxation's first steps, and DFT finished it.", "The cell's net moment of 0.04 μB per atom doesn't count as a value, since it may depend on this one arrangement, and on how its spins were started."]}, "run_times": {"this_property": ["r²SCAN+U single point, 36 runs: from 5 s (7 atoms, 100 k-points, spin-polarised) to 1.9 min (14 atoms, 256 k-points, spin-polarised) on 4 vCPUs, summing to 11 min.", "r²SCAN+U single point, 5 runs (spin-polarised): from 7 s (14 atoms, 144 k-points, light settings) to 17 min (112 atoms, 48 k-points) on 16 vCPUs (AMD EPYC), summing to 18 min.", "r²SCAN+U single point (14 atoms, 50 k-points, spin-polarised): 3 s on one H100 GPU.", "r²SCAN+U search for the lowest filling of the orbitals, 6 runs (spin-polarised, light settings): from 4 s to 21 min (both of those: 14 atoms, 3×3×3 k-mesh) on 4 vCPUs, summing to 27 min.", "r²SCAN+U relaxation, 2 runs (spin-polarised): 24 s (7 atoms, 243 k-points, 7 steps) and 77 s (14 atoms, 120 k-points, 16 steps) on 4 vCPUs (Intel Xeon).", "r²SCAN+U relaxation, 2 runs (14 atoms, spin-polarised): 4 s (120 k-points, 3 steps) and 4 s (200 k-points, 6 steps) on one H100 GPU.", "r²SCAN+U relaxation, 5 runs (spin-polarised): from 9 s (7 atoms, 400 k-points, 6 steps) to 8.3 min (112 atoms, 18 k-points, 3 steps) on 16 vCPUs (AMD EPYC), summing to 9.6 min.", "r²SCAN+U single point, 2 runs: 5 s (7 atoms, 243 k-points, light settings) and 49 s (14 atoms, 48 k-points, spin-polarised) on 4 vCPUs.", "r²SCAN+U single point with band energies, 3 runs (14 atoms, 200 k-points, spin-polarised): from 22 s (bands at 17 k-points) to 68 s (bands at 128 k-points) on 4 vCPUs (Intel Xeon), summing to 2.1 min.", "r²SCAN+U single point with band energies, 4 runs (spin-polarised): from 13 s (14 atoms, 200 k-points, bands at 8 k-points) to 32 min (112 atoms, 48 k-points, bands at 95 k-points) on 16 vCPUs (AMD EPYC), summing to 54 min.", "The learned potential PET-OMat, first guess at the structure, which DFT may not use (7 atoms): 10 s on 4 vCPUs (AMD EPYC).", "The learned potential PET-OMat, relaxations of the shaken end members, with the choice of their supercell (112 atoms): 41 s on 4 vCPUs (AMD EPYC).", "icet and the learned potential PET-OMat, search for a special quasirandom structure, and its relaxation to start DFT from (112 atoms): 39 s on 4 vCPUs (Intel Xeon).", "r²SCAN+U relaxation, unconverged, 2 runs (112 atoms, 18 k-points, spin-polarised): 17 min (6 steps) and 19 min (7 steps) on 16 vCPUs (AMD EPYC).", "HSE06 single point with band energies (112 atoms, 4 k-points, bands at 1 k-point, spin-polarised): 5.3 min on 32 vCPUs (AMD EPYC).", "Together these used 37 vCPU-hours and 11 s of an H100.", "Its runs, timed or not, include those on its pure end members."]}}